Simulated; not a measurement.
{"formula": "CaLaMnTiO6", "space_group": "Pc", "property": "band gap and magnetic moments under pressure", "method": {"name": "r²SCAN+U (U = 1.7 eV on Mn and 1.4 eV on Ti), from cells of slightly less and more volume with the shape and atoms relaxed, at 0 K", "program": "dft", "known_error": "In our tests of r²SCAN on nine mostly stiff crystals without moments, the gap's dE/d ln V was on average 1.0 eV from the measured one and its dE/dP 7 meV per GPa, though a soft crystal's error per GPa can be many times that, and those tests say nothing of a magnet's slopes."}, "notes": ["The remaining notes are on the crystal's structure and ground state.", "In our tests on oxides, the gap in r²SCAN with a U missed measured ones by 0.5 eV on average, and was about as often too wide as too narrow.", "r²SCAN+U can choose the wrong magnetic order, or give one to a crystal that really has none."], "caution": "Some of these results are doubtful; see the notes after them.", "values": {"gap_slope_with_pressure_meV_per_GPa": null, "gap_slope_with_log_volume_eV": null, "least_direct_gap_slope_with_log_volume_eV": null, "log_moment_slope_with_log_volume": null, "hydrostatic_bulk_modulus_GPa": null}, "structure": {"cell": {"a": 5.531, "b": 5.605, "c": 9.324, "beta": 125.78}, "sites": [["Ca", "2a", 0, 0.2035, 0], ["La", "2a", 0.4842, 0.2826, 0.4992], ["Mn", "2a", 0.7405, 0.2503, 0.2485], ["Ti", "2a", 0.2408, 0.2504, 0.7504], ["O", "2a", 0.0008, 0.4487, 0.7921], ["O", "2a", 0.0701, 0.0304, 0.2863], ["O", "2a", 0.3994, 0.4674, 0.207], ["O", "2a", 0.4787, 0.0432, 0.7113], ["O", "2a", 0.5762, 0.2668, 0.0046], ["O", "2a", 0.9146, 0.2292, 0.4936]], "relaxed_in": "r²SCAN+U (U = 1.7 eV on Mn and 1.4 eV on Ti)", "starting_structure": "a calculated one from the Materials Project"}, "ground_state": {"method": "r²SCAN+U", "program": "dft", "energy_above_hull_meV_per_atom": 26, "band_gap_eV": 0.49, "magnetic_order": "antiferromagnetic"}, "notes_on_the_results": {"notes": ["Under pressure the cell has a strain that costs next to nothing, so no slope is given.", "Its elastic constants didn't settle whether the structure is mechanically stable, and these results are for it with its symmetry kept."]}, "run_times": {"this_property": ["r²SCAN+U relaxation in a fixed cell, 7 runs (40 atoms, 96 k-points, spin-polarised): from 4.9 min (4 steps) to 8.7 min (7 steps) on 16 vCPUs (Intel Xeon), summing to 41 min."]}}